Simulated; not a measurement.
{"formula": "FeAlSi2", "space_group": "Cmcm", "property": "surface energy and work function", "of": {"face": "(1 1 1)", "termination": "Si, with Al at 0.25 Å beneath it as cut"}, "method": {"name": "r²SCAN on a slab", "program": "dft", "known_error": "In our r²SCAN tests, work functions were 0.2 eV too low on average and up to 0.7 (37 faces of 16 crystals), and five elements' mean surface energies within 21% of measurement; compounds' are untested."}, "notes": ["The slab has no spin, so any moment that Fe would take up at the face is left out.", "The surface stress is rough: in our test on one face of a metal, it went from 0.8 to 1.9 N/m with the mesh and the thickness.", "The cut breaks 28.6 Al–Si (2.80 to 2.86 Å), 11.4 Fe–Si (2.35 Å), 8.6 Si–Si (2.52 to 2.53 Å) and 5.7 Fe–Al (2.51 Å) bonds per nm², for the two new faces together.", "The slab is bare and stoichiometric. A learned potential (PET-OMat) chose its cut and starting positions, from which r²SCAN relaxed it. A reconstruction may have been missed, and no other thickness was tried.", "The remaining notes are on the crystal's structure and ground state.", "r²SCAN puts the magnetic metals Cr, Fe and Co too low in energy beside many of their compounds, so one that has been made can seem unstable, most of all where that element is among its competing phases."], "values": {"surface_energy_J_per_m2": 1.51, "work_function_eV": 4.42, "tensile_surface_stress_averaged_over_directions_N_per_m": -1.0, "outer_atoms_move_out_from_slab_middle_A": {"Si": -0.24}}, "structure": {"cell": {"a": 3.487, "b": 8.326, "c": 7.06}, "sites": [["Fe", "4c", 0, 0.2199, 0.25], ["Al", "4c", 0, 0.937, 0.25], ["Si", "8f", 0, 0.3534, 0.5445]], "relaxed_in": "r²SCAN", "starting_structure": "a calculated one from the Alexandria database", "slab": {"atoms": 32, "thickness_A": 11.7, "surface_cell": {"a": 4.51, "b": 7.87, "gamma": 80.1}}}, "ground_state": {"method": "r²SCAN", "program": "dft", "energy_above_hull_meV_per_atom": 66, "magnetic_order": "none"}, "run_times": {"this_property": ["The learned potential PET-OMat, first guess at the structure, which DFT may not use (8 atoms): 8 s on 4 vCPUs (AMD EPYC).", "The learned potential PET-OMat, screening and relaxations of candidate slabs, 3 runs (at most 112 atoms): from 53 s (1 face) to 4.5 min (14 faces) on 16 vCPUs (AMD EPYC), summing to 6.4 min.", "r²SCAN relaxation in a fixed cell, 3 runs (cell with vacuum): from 14 s (16 atoms, 121 k-points, 5 steps) to 59 s (56 atoms, 30 k-points, 12 steps) on 16 vCPUs (AMD EPYC), summing to 1.9 min.", "r²SCAN single point, 6 runs: from 10 s (8 atoms, 2,560 k-points) to 44 s (56 atoms, 56 k-points, cell with vacuum) on 16 vCPUs (AMD EPYC), summing to 2.7 min.", "Together these used 3.0 vCPU-hours.", "These runs were for 3 cuts of its faces together."]}}